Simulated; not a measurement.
{"molecule": "Cu(acac)(py)", "what": "The cross section and rate for the ionisation of (acetylacetonato)(pyridine)copper by electrons, with its polarisability, in the gas", "formula": "C10H12CuNO2", "ligands": {"acac": "acetylacetonato", "py": "pyridine"}, "about": "Each species is calculated as one molecule in vacuum, in its lowest form found. Molecules are chosen to fill series, and some have never been made.", "series": ["The ions of Cu(py)X, in the gas", "The ions of Cu(acac)L (L neutral), in the gas"], "method": {"structure": "The lowest form found of the neutral, a singlet, from starts that the learned potential OrbMol-v2 proposed. It was relaxed in ωB97X-D3(BJ), in PySCF.", "cross_section": "The binary-encounter-Bethe (BEB) model of Kim and Rudd (Phys. Rev. A 50, 3954), a formula with no fitted constant, on the binding and kinetic energies of Hartree–Fock orbitals from PySCF 2.15.1. Those are in def2-TZVP. The level with the largest share (96%) of the orbital that ωB97X-D3(BJ)'s ion lacks is moved to ωB97M-V's vertical ionisation energy, as is any that lies above that, and the others keep Hartree–Fock's energies, which are often too deep. The rates depend strongly on those levels, so they're rougher than the peak. It's the total over all the ions that a collision gives, but leaves out excitation followed by autoionisation. Orbitals of like energies are listed together. Atoms beyond Ne have that basis uncontracted, and SBKJC core potentials, after Huo and Kim (Chem. Phys. Lett. 319, 576). Ionisation from those cores is left out.", "on_G₀W₀'s_levels": "The same sum, on ωB97X-D3(BJ)'s orbitals in that basis, with their binding energies from PySCF's G₀W₀ (density-fitted, by analytic continuation), and with no level moved. Each estimates a band of the photoelectron spectrum, without spin–orbit coupling, though beyond about 20 eV a real band often breaks up into satellites. Levels that DFT puts deeper than 40 eV only keep DFT's energies, and are marked so. A level's make-up is Löwdin's, in the free atoms' orbitals.", "dipole_and_polarisability": "ωB97M-V without its VV10 term, in PySCF, with all electrons in x2c-TZVPPall and diffuse functions. The polarisability is the electronic part alone, from the dipole in small static fields."}, "checks_against_measurements": ["On 1 measured peak cross section of a transition metal's compound, BEB on Hartree–Fock's levels is off by 0.30 Å² (2.0%), but that is too few to judge. BEB on G₀W₀'s levels is off by 9.7%.", "The rates, and the cross sections away from the peak, aren't checked.", "On 23 measured first photoelectron bands of transition metals' compounds (mostly closed shells), G₀W₀ is off by a mean of 0.25 eV (2.6%) and at most 0.7 eV, which passes the limit of 5% that was set beforehand. Their deeper levels aren't checked.", "On 16 measured polarisabilities (of hydrides, halides, three metallocenes and OsO4), ωB97M-V is off by a mean of 0.31 Å³ (3.6%), which passes the limit of 6% that was set beforehand, as do its trends. It had no case like this one, so this counts as unchecked."], "doubts": ["Some of these results are doubtful; see the notes after them."], "vertical_ionisation_energy_eV": {"ωB97M-V": 6.75, "PBE0-D3(BJ)": 6.51, "r²SCAN-D4": 6.39, "B2GP-PLYP-D3(BJ)": 7.47}, "Hartree–Fock_orbitals_[binding_eV,kinetic_eV,electrons]": [[8.0, 40.8, 2], [9.0, 155.8, 2, "moved to the ionisation energy"], [10.1, 29.3, 2], [10.8, 153.2, 2], [10.9, 112.2, 2], [11.5, 237.6, 2], [11.6, 87.3, 2], [11.6, 201.4, 2], [12.0, 156.4, 2], [12.2, 175.7, 2], [13.0, 86.8, 2], [13.5, 63.2, 2], [13.7, 70.3, 2], [14.2, 47.8, 4], [14.6, 32.2, 2], [14.8, 38.4, 2], [15.4, 29.6, 2], [15.4, 47.5, 2], [15.7, 32.2, 4], [16.7, 42.2, 2], [17.0, 36.3, 4], [17.5, 52.6, 2], [18.3, 36.8, 2], [18.7, 44.3, 2], [18.8, 51.0, 2], [20.4, 28.9, 2], [21.0, 46.4, 2], [24.0, 42.4, 4], [25.1, 37.7, 2], [26.7, 39.6, 2], [27.9, 43.8, 2], [28.8, 43.9, 2], [30.3, 44.5, 2], [35.2, 49.3, 2], [36.2, 70.0, 4], [90.3, 137.2, 6], [139.0, 72.0, 2], [306.4, 435.9, 20], [424.8, 601.9, 2], [557.8, 794.4, 4]], "BEB_cross_section_Å²": {"8 eV": 0.117, "10 eV": 0.682, "12 eV": 1.61, "15 eV": 3.62, "20 eV": 8.64, "30 eV": 17.1, "50 eV": 25.4, "70 eV": 28.0, "100 eV": 28.3, "200 eV": 24.1, "500 eV": 15.1, "1000 eV": 9.46}, "its_peak": {"eV": 88, "Å²": 28.4}, "BEB_rate_coefficient_for_Maxwellian_electrons_m³_per_s": {"kT = 2 eV": {"value": 9.7e-16, "with_the_methods'_highest_and_lowest_ionisation_energies": [8.5e-16, 1.1e-15]}, "kT = 3 eV": {"value": 6e-15, "with_the_methods'_highest_and_lowest_ionisation_energies": [5.6e-15, 6.3e-15]}, "kT = 5 eV": {"value": 3.4e-14, "with_the_methods'_highest_and_lowest_ionisation_energies": [3.3e-14, 3.5e-14]}, "kT = 10 eV": {"value": 1.8e-13, "with_the_methods'_highest_and_lowest_ionisation_energies": [1.7e-13, 1.8e-13]}}, "on_G₀W₀'s_levels": {"G₀W₀_levels_[binding_eV,kinetic_eV,electrons,make-up]": [[6.8, 180.8, 2, "53% Cu 3d, 28% O 2p"], [7.6, 64.8, 2, "53% C 2p, 35% O 2p"], [8.0, 229.8, 2, "83% Cu 3d"], [8.2, 238.3, 6, "90% Cu 3d"], [9.5, 116.7, 2, "37% O 2p, 31% Cu 3d"], [10.1, 71.5, 2, "63% O 2p"], [10.3, 31.4, 2, "97% C 2p"], [11.3, 41.4, 2, "61% C 2p, 23% N 2p"], [11.5, 57.0, 2, "47% O 2p, 33% C 2p"], [12.1, 60.8, 2, "35% C 2p, 33% N 2p"], [12.2, 43.6, 2, "42% C 2p, 34% O 2p"], [12.9, 41.1, 2, "54% C 2p, 28% H 1s"], [13.0, 46.5, 2, "47% C 2p, 23% O 2p"], [13.6, 32.8, 2, "55% C 2p, 34% H 1s"], [13.6, 39.1, 2, "57% C 2p, 28% H 1s"], [13.8, 46.3, 2, "50% C 2p, 32% O 2p"], [14.4, 30.6, 6, "60% C 2p"], [15.2, 39.9, 4, "53% C 2p"], [15.3, 37.0, 2, "62% C 2p, 20% H 1s"], [15.6, 46.1, 2, "47% C 2p, 28% O 2p"], [16.7, 38.5, 2, "38% C 2p, 35% H 1s"], [16.7, 50.6, 2, "34% O 2p, 26% C 2p"], [16.9, 43.1, 2, "74% C 2p"], [18.4, 42.0, 2, "46% C 2p, 20% C 2s"], [18.5, 33.3, 2, "49% C 2p, 22% H 1s"], [21.2, 43.2, 4, "42% C 2p, 29% C 2s"], [21.8, 38.7, 2, "45% C 2s, 30% C 2p"], [23.2, 40.6, 2, "48% C 2s, 23% H 1s"], [23.8, 44.7, 2, "53% C 2s, 22% C 2p"], [24.8, 44.9, 2, "59% C 2s"], [25.9, 45.6, 2, "55% C 2s, 26% C 2p"], [29.9, 50.4, 2, "37% N 2s, 34% C 2s"], [30.4, 70.4, 4, "56% O 2s"], [77.4, 137.0, 6, "100% Cu 3p", "DFT's"], [121.2, 71.9, 2, "99% Cu 3s", "DFT's"], [280.3, 435.4, 20, "99% C 1s", "DFT's"], [393.7, 601.4, 2, "100% N 1s", "DFT's"], [521.8, 793.8, 4, "100% O 1s", "DFT's"]], "BEB_cross_section_Å²": {"8 eV": 0.163, "10 eV": 0.987, "12 eV": 2.35, "15 eV": 5.48, "20 eV": 12.2, "30 eV": 22.4, "50 eV": 31.6, "70 eV": 34.1, "100 eV": 34.0, "200 eV": 28.4, "500 eV": 17.7, "1000 eV": 11.0}, "its_peak": {"eV": 82, "Å²": 34.4}, "BEB_rate_coefficient_for_Maxwellian_electrons_m³_per_s": {"kT = 2 eV": 1.4e-15, "kT = 3 eV": 8.6e-15, "kT = 5 eV": 4.8e-14, "kT = 10 eV": 2.3e-13}, "agreement": "Its first level, at 6.77 eV, is within 1% of ωB97M-V's vertical ionisation energy without its spin–orbit shift. Its peak is 21% above that on Hartree–Fock's levels, and its rate at kT = 3 eV is 44% above theirs."}, "in_ωB97M-V": {"dipole_moment_D": 5.21, "mean_polarisability_Å³": 24.0}, "atoms_in_ωB97X-D3(BJ)_Å": "Cu 0.000 0.000 0.000; C 3.670 -1.737 -1.021; C 2.650 -0.942 -0.230; O 1.490 -0.909 -0.754; C 3.062 -0.335 0.970; C 2.270 0.444 1.854; C 2.939 1.003 3.099; O 1.051 0.726 1.710; H 4.662 -1.749 -0.550; H 3.751 -1.307 -2.032; H 3.307 -2.770 -1.136; H 4.106 -0.480 1.252; H 2.400 0.637 3.987; H 2.846 2.100 3.090; H 4.000 0.729 3.180; C -2.828 0.538 -0.510; C -4.083 1.076 -0.243; C -4.256 1.831 0.916; C -3.164 2.020 1.762; C -1.941 1.447 1.421; N -1.779 0.719 0.305; H -2.645 -0.060 -1.405; H -4.908 0.900 -0.938; H -5.229 2.268 1.156; H -3.250 2.605 2.680; H -1.047 1.559 2.040", "notes_on_the_results": {"doubts": ["The double hybrid lies 0.72 eV outside the other functionals' range for the vertical ionisation energy. Either side may be wrong, as where one determinant describes a species badly."]}, "run_times": ["ωB97X-D3(BJ) relaxations of a neutral species, with its vibrations, and its single points in four functionals and with spin–orbit coupling, and its ions at that structure, its Hartree–Fock orbitals and its dipole in small fields, in PySCF (26 atoms): 1,883 s on 16 vCPUs (AMD EPYC).", "ωB97X-D3(BJ) single points of a neutral and its cation, with the neutral's Hartree–Fock orbitals and G0W0 levels, in PySCF (26 atoms): 1,181 s on 16 vCPUs (AMD EPYC)."]}